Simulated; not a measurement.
{"formula": "Sr2ZnIn", "space_group": "P4/mmm", "property": "electric field gradients and quadrupole couplings", "method": {"name": "r²SCAN", "program": "dft", "known_error": "In our tests on 74 crystals, 83 quadrupole couplings of various elements lay typically 10% from the measured ones, and within 25% four times in five, though small ones can be far off."}, "notes": ["The gradients are for atoms at rest. Vzz is the tensor's principal value of largest size. A coupling is the size of eQVzz/h, for the isotope's tabulated quadrupole moment Q (Stone, IAEA, INDC(NDS)-0833, 2021).", "Spin–orbit coupling is left out, which can move the gradients at and beside In. In our tests it moved some heavy elements' by next to nothing, and Bi's in Bi₂Se₃ by over half."], "caution": "Some of these results are doubtful; see the notes after them.", "values": {"sites": {"Sr": {"Vzz_1e21_V_per_m2": -0.5, "asymmetry": 0.0, "isotope": "87Sr", "quadrupole_coupling_size_MHz": 3.66, "highest_NQR_line_MHz": 0.611}, "Zn": {"Vzz_1e21_V_per_m2": 1.65, "asymmetry": 0.0, "isotope": "67Zn", "quadrupole_coupling_size_MHz": 4.85, "highest_NQR_line_MHz": 1.46}, "In": {"Vzz_1e21_V_per_m2": -9.62, "asymmetry": 0.0, "Vzz_axis": "along c", "isotope": "115In", "quadrupole_coupling_size_MHz": 180, "highest_NQR_line_MHz": 29.9}}}, "structure": {"cell": {"a": 3.923, "c": 8.156}, "sites": [["Sr", "2g", 0, 0, 0.237], ["Zn", "1c", 0.5, 0.5, 0], ["In", "1d", 0.5, 0.5, 0.5]], "relaxed_in": "r²SCAN", "starting_structure": "a calculated one from the Alexandria database"}, "ground_state": {"method": "r²SCAN", "program": "dft", "energy_above_hull_meV_per_atom": 41, "magnetic_order": "none"}, "notes_on_the_results": {"notes": ["By Löwdin's projections, In's p orbital along the axis of Vzz holds 0.90 electrons, and the two across it 0.67 each on average. These counts move charge from anions to cations, so they compare only between sites with like neighbours, and to about 0.03 electron. In our tests such counts followed large changes of a gradient, but not always those of about 10%.", "At Sr and Zn, a coarser mesh of k-points may change the gradient by up to a quarter, or by 0.04 × 10²¹ V/m² where it is small.", "The remaining notes are on the crystal's structure and ground state.", "The crystal's relaxation began in space group Pmmm with 4 atoms in the primitive cell, and ended within 0.03 Å of the higher symmetry of space group P4/mmm."]}, "run_times": {"this_property": ["r²SCAN single point with electric field gradients (4 atoms, 7,938 k-points): 18 s on 16 vCPUs (Intel Xeon).", "r²SCAN single point with electric field gradients (4 atoms, 3,150 k-points): 34 s on 4 vCPUs (Intel Xeon).", "r²SCAN single point (4 atoms, 1,690 k-points): 27 s on 4 vCPUs (Intel Xeon).", "Together these used 8.9 vCPU-minutes."]}}